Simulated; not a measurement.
{"formula": "GeSi3O8", "space_group": "P3_221", "property": "refractive index and optical absorption", "method": {"name": "r²SCAN by independent particles, moved to HSE06's gap, without excitons, local fields, phonons or spin–orbit coupling", "program": "dft", "known_error": "In our tests on 54 crystals with direct gaps over 1.2 eV, it missed the refractive index measured below the gap by 3% on average, while Abbe numbers were about a quarter too high, and absorption near the edge was often only half the measured."}, "notes": ["The onsets share the error of HSE06's gap. In our tests on 19 crystals other than halides to which it gave over 6 eV, HSE06 missed the measured gap, mostly an edge of absorption, by 0.65 eV on average, and was usually too narrow.", "The remaining notes are on the crystal's structure and ground state.", "The gap in r²SCAN is typically 20 to 30% too narrow, by our tests."], "values": {"refractive_index_at_long_wavelengths": 1.56, "electronic_permittivity": 2.43, "refractive_index_at_589_nm": 1.57, "birefringence_at_long_wavelengths": 0.005, "birefringence_at_589_nm": 0.005, "abbe_number": 81, "onset_of_direct_absorption_at_1_per_μm_eV": 7.62, "onset_above_band_gap_eV": 0.65, "onset_of_direct_absorption_at_10_per_μm_eV": 8.28, "direct_absorption_at_589_nm_per_μm": 0, "efficiency_of_an_ideal_solar_cell_0.5_μm_thick_by_direct_absorption_percent": 0.0}, "structure": {"cell": {"a": 9.877, "c": 5.465}, "sites": [["Ge", "3a", 0.2359, 0, "2/3"], ["Si", "3a", 0.7296, 0, "2/3"], ["Si", "6c", 0.232, 0.5026, 0.6811], ["O", "6c", 0.0582, 0.8527, 0.5585], ["O", "6c", 0.0658, 0.3701, 0.5717], ["O", "6c", 0.1408, 0.7072, 0.2306], ["O", "6c", 0.2095, 0.6407, 0.7957]], "relaxed_in": "r²SCAN", "starting_structure": "an ordered model of a disordered alloy, made by putting other elements into a structure from the Materials Project or the Crystallography Open Database and relaxing it with the learned potential PET-OMat"}, "ground_state": {"method": "r²SCAN", "program": "dft", "energy_above_hull_meV_per_atom": 22, "magnetic_order": "none"}, "notes_on_the_results": {"notes": ["Every transition is moved up by 1.24 eV, which makes the least direct gap 7.03 eV, as in HSE06. The band gap in HSE06 is 6.97 eV, and without phonons nothing is absorbed between the two.", "The transition across r²SCAN's least direct gap, at Γ, is weak: its Kane energy 2|p|²/m is 0.06 eV, as a mean over polarisations (0.08 across c and 0.02 along c). That is summed over the 3 transitions within about 0.03 eV of the lowest. The first transition at that point whose mean Kane energy is 1 eV or more lies 0.88 eV higher.", "Direct absorption that is under 1 per μm, but can still matter in a thick piece, begins at the least direct gap of 7.03 eV.", "Some polarisation reaches 1 per μm at 7.39 eV, and at 7.79 eV all of them do, a spread of 0.40 eV. By axis, it is first reached at 7.79 eV across c and 7.39 eV along c. In between, the strongest absorption falls back to 1.7 per μm, at 7.78 eV.", "Up to 14 eV, the mean ε₂, smoothed, has peaks of 1.2 at 9.3 eV and 3.1 at 13.1 eV."]}, "run_times": {"this_property": ["HSE06 single point with band energies (36 atoms, 16 k-points, bands at 2 k-points): 54 s on 16 vCPUs (AMD EPYC).", "r²SCAN single point with independent-particle optics, 2 runs (36 atoms, 36 k-points): 50 s (1 k-point for the optics, 71 empty bands) and 7.0 min (109 empty bands) on 4 vCPUs.", "Together these used 46 vCPU-minutes."]}}